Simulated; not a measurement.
{"material": "amorphous SiO₂/largely crystalline HfO₂ with an oxide layer of 50% Ge and 50% Li, at 3.6×10¹⁴ cations/cm²", "family": "thinner and thicker dipole layers between amorphous silica and largely crystalline hafnia", "design": {"dopant": "Li", "codopant": "Ge", "share": 50, "cations": 4}, "added_cations_1e14_per_cm2": {"Ge": 1.81, "Li": 1.81}, "method": "Learned potentials made this structure. NEP89 quenched the two films, and PET-MAD relaxed them, and then, with every mass set to 25 u, melted the middle of the stack at 5000 K, held it at 3200 K for 4.5 ps, cooled it to 1400 K in 9 ps and then to 100 K, and relaxed it. r²SCAN at 500 eV (PAW, Γ point, dipole correction) then relaxed it for up to 12 steps, towards 0.12 eV/Å. Atoms tagged 0 stayed where the potentials put them, and those tagged 2 moved as one body. The undoped stacks' and crystalline oxides' values were calculated beforehand in the DFT code, with the same PAW files. A threshold shift is the vacuum step of a blank, which is the same stack with a layer of HfO₂, less this stack's. The blank's layer has as many cations as this one. What HSE06 adds to the blank is taken from a blank with eight. No cell was tested for whether bonds still join the silica to the hafnia.", "check_against_measurements": "At this dose the method failed its check. With La, Al and Y, mean shifts from the blank were 0.165 V off, where predicting no shift gives 0.166, though the three came out in the measured order. From the stack with no layer, which wasn't the check's zero, they were 0.05 V off. The measured values were interpolated or scaled from other doses, and the other elements and quantities are unchecked at this one. No measured shift was compared for Ge. No measured shift was compared for Li.", "limits": "There is no silicon channel, gate metal or fixed charge, and the layer was put at the interface by hand. The potentials have no explicit long-range electrostatics. PET-MAD's energies favour large dipoles more than r²SCAN's do, so it probably exaggerates differences between layers. The slab's free faces can set its gap. The melt's height is fixed by an assumed volume for each oxide, which the added thickness mostly repeats.", "note": "This is one small glass. Its step scatters from glass to glass by 0.6 to 1.2 V, depending on the layer, so only the mean of many is a prediction. A state's shares are as the DFT code divides it among the atoms, and another division would give other shares.", "zero_of_the_shifts": "The blank only adds HfO₂ to HfO₂, which should shift nothing, yet its vacuum step lies 0.21 ± 0.05 V from that of the stack with no layer, for an unknown cause. So the zero of these shifts is unsure by about that much, and those from the blank were mostly more negative than the measured ones.", "threshold_shift_of_all_cells_V": {"mean": -0.476, "standard_error": 0.076, "cells": 126, "mean_from_the_stack_with_no_layer": -0.257}, "r2SCAN": {"vacuum_step_hafnia_less_silica_eV": 0.359, "slab_gap_eV": 2.571, "highest_filled_state_shares": {"O": 0.93, "Si": 0.01, "Hf": 0.06, "Li": 0.0, "Ge": 0.0}, "lowest_empty_state_shares": {"O": 0.51, "Si": 0.48, "Hf": 0.0, "Li": 0.0, "Ge": 0.0}, "threshold_shift_V": -1.548, "largest_force_left_eV_per_angstrom": 0.106, "dopants": {"Ge": {"effective_coordination_number": 3.88, "oxygen_bond_angstrom": 1.763, "share_of_its_oxygens_on_Si": 0.25, "share_of_its_oxygens_on_Hf": 0.88}, "Li": {"effective_coordination_number": 3.29, "oxygen_bond_angstrom": 1.972, "share_of_its_oxygens_on_Si": 0.12, "share_of_its_oxygens_on_Hf": 1.0}}, "Si_O_Si_bridges": 43, "oxygens_on_one_Si": 9, "O_O_bonds": 0}, "structure_from_the_learned_potentials": {"cell_angstrom": [10.5, 10.5, 28.0], "elements": "O O Si O O O O O O O Si O O O Si Si O O Si Si O O Si Si O O Si O Si Si O Si Si Si Si Si O Si Si O Si O Si O O O O O Si O O O O O O Si O O O O O O O Si O O Si O O O O O O Hf Hf Hf O O O Hf O O O O O Hf O O O Hf Hf Hf O O O Hf O O O O O Hf O O O O O O O Hf O O O O Hf O Hf O O Hf Hf O O O Hf O O O O O Hf O Hf Hf Hf Hf O Hf O O O Hf O Hf Li O O O O Ge Li O Ge", "tags": "101000101101001011110110100000111000111111111010111100001000001000010111221122212111221111121222212112122121221211111212211122222221111211122221111111111", "positions_angstrom": [[8.58, 8.911, 10.273], [10.096, 2.97, 6.33], [2.375, 0.403, 11.452], [10.276, 7.886, 8.453], [8.275, 9.634, 7.81], [0.673, 5.413, 7.572], [7.622, 3.746, 10.779], [6.567, 9.819, 5.665], [1.164, 6.289, 9.995], [1.323, 0.609, 12.609], [7.968, 6.648, 6.679], [1.932, 0.896, 15.4], [10.433, 0.871, 7.874], [6.603, 4.826, 8.671], [6.45, 6.944, 12.348], [10.237, 1.318, 6.32], [1.543, 3.391, 13.62], [8.62, 3.857, 15.415], [8.59, 2.888, 11.736], [1.224, 6.882, 11.51], [8.426, 7.992, 5.823], [3.214, 1.871, 11.286], [6.598, 2.03, 13.886], [3.906, 7.888, 8.229], [2.704, 7.477, 11.739], [9.047, 0.356, 5.696], [1.273, 0.52, 8.706], [5.052, 3.951, 6.849], [8.095, 9.594, 6.197], [8.754, 8.41, 8.762], [5.013, 3.973, 10.855], [3.949, 8.418, 11.32], [4.1, 2.785, 10.402], [2.573, 0.771, 6.166], [4.541, 2.48, 7.3], [5.128, 10.182, 6.33], [3.58, 9.924, 11.775], [8.833, 2.288, 15.561], [9.037, 8.57, 11.813], [7.917, 7.621, 12.437], [6.466, 4.704, 10.281], [5.328, 8.057, 12.001], [0.638, 4.167, 12.504], [0.995, 3.78, 10.95], [1.002, 5.727, 12.625], [2.347, 10.496, 7.601], [5.582, 0.803, 13.734], [4.578, 6.407, 8.08], [0.146, 2.924, 9.839], [9.594, 2.056, 10.743], [6.476, 6.135, 10.917], [7.655, 1.973, 12.629], [7.896, 7.128, 8.248], [5.435, 1.147, 7.012], [3.135, 2.264, 6.504], [9.962, 4.317, 7.292], [9.242, 9.817, 12.818], [4.354, 2.448, 8.907], [2.32, 7.533, 7.99], [6.473, 6.124, 6.322], [8.878, 5.3, 6.569], [1.109, 0.936, 5.485], [4.115, 8.453, 9.708], [0.96, 6.769, 8.466], [9.624, 3.639, 8.739], [4.681, 8.892, 7.215], [5.628, 5.337, 7.472], [1.423, 2.123, 9.193], [3.78, 10.468, 5.406], [0.012, 7.917, 11.646], [10.09, 1.752, 14.592], [1.584, 10.305, 10.116], [5.778, 5.733, 20.583], [7.033, 2.231, 22.165], [8.19, 2.054, 18.581], [5.094, 2.2, 18.298], [8.501, 5.735, 20.77], [5.778, 2.232, 20.583], [5.741, 0.482, 22.54], [5.943, 5.836, 18.468], [5.739, 7.488, 22.539], [1.111, 8.578, 14.229], [6.152, 3.477, 14.317], [5.41, 6.172, 16.411], [0.486, 3.984, 22.531], [9.617, 7.483, 21.058], [4.573, 7.405, 18.927], [1.883, 8.814, 17.532], [7.653, 5.529, 17.382], [3.007, 0.246, 17.24], [0.231, 10.259, 14.0], [7.035, 9.23, 22.165], [7.104, 9.236, 16.684], [3.253, 2.234, 20.779], [5.781, 9.228, 20.581], [9.615, 3.983, 21.057], [0.487, 0.483, 22.532], [0.963, 3.442, 16.488], [8.503, 9.232, 20.771], [4.47, 9.085, 16.872], [6.696, 0.664, 18.635], [4.365, 7.486, 21.069], [10.272, 6.382, 16.595], [8.182, 7.481, 22.588], [2.927, 3.983, 22.591], [9.684, 7.736, 18.87], [5.739, 3.986, 22.54], [3.004, 2.327, 17.863], [8.18, 3.983, 22.583], [1.778, 9.232, 22.164], [9.721, 3.584, 18.892], [0.485, 7.483, 22.532], [7.055, 7.601, 18.628], [1.254, 0.651, 18.212], [8.462, 7.47, 17.018], [4.727, 4.142, 18.941], [1.0, 2.566, 18.339], [0.529, 5.727, 20.575], [6.766, 3.068, 17.663], [1.779, 5.731, 22.163], [7.034, 5.733, 22.164], [4.814, 1.062, 16.489], [9.374, 1.819, 16.995], [9.985, 9.074, 16.457], [9.616, 0.484, 21.059], [3.25, 9.236, 20.779], [2.926, 0.484, 22.594], [3.251, 5.735, 20.777], [0.526, 2.231, 20.577], [8.182, 0.482, 22.586], [4.367, 0.484, 21.07], [9.399, 0.434, 19.051], [5.844, 10.185, 15.407], [0.075, 9.422, 18.401], [5.919, 9.242, 18.463], [4.367, 3.986, 21.068], [5.065, 8.521, 14.551], [7.005, 5.213, 15.254], [8.029, 6.871, 15.194], [0.528, 9.228, 20.577], [8.499, 2.232, 20.77], [1.78, 2.233, 22.163], [2.925, 7.483, 22.592], [1.04, 7.664, 15.97], [2.877, 7.326, 18.25], [7.548, 1.356, 15.142], [9.542, 3.872, 12.626], [6.138, 5.984, 13.559], [4.223, 0.268, 18.938], [1.218, 2.479, 15.082], [9.516, 4.716, 17.085], [2.876, 6.836, 16.008], [4.443, 7.525, 15.814]]}, "structure_after_r2SCAN": {"cell_angstrom": [10.5, 10.5, 28.0], "elements": "O O Si O O O O O O O Si O O O Si Si O O Si Si O O Si Si O O Si O Si Si O Si Si Si Si Si O Si Si O Si O Si O O O O O Si O O O O O O Si O O O O O O O Si O O Si O O O O O O Hf Hf Hf O O O Hf O O O O O Hf O O O Hf Hf Hf O O O Hf O O O O O Hf O O O O O O O Hf O O O O Hf O Hf O O Hf Hf O O O Hf O O O O O Hf O Hf Hf Hf Hf O Hf O O O Hf O Hf Li O O O O Ge Li O Ge", "tags": "101000101101001011110110100000111000111111111010111100001000001000010111221122212111221111121222212112122121221211111212211122222221111211122221111111111", "positions_angstrom": [[8.577, 8.919, 10.263], [10.096, 2.97, 6.33], [2.341, 0.399, 11.466], [10.276, 7.886, 8.453], [8.275, 9.634, 7.81], [0.673, 5.413, 7.572], [7.662, 3.833, 10.77], [6.567, 9.819, 5.665], [1.158, 6.284, 9.992], [1.281, 0.631, 12.606], [7.968, 6.648, 6.679], [1.746, 0.911, 15.416], [10.433, 0.871, 7.874], [6.603, 4.826, 8.671], [6.45, 6.965, 12.323], [10.237, 1.318, 6.32], [1.448, 3.428, 13.684], [8.457, 3.898, 15.433], [8.526, 2.896, 11.755], [1.214, 6.887, 11.509], [8.426, 7.992, 5.823], [3.204, 1.848, 11.251], [6.44, 2.063, 13.869], [3.906, 7.888, 8.229], [2.717, 7.434, 11.733], [9.047, 0.356, 5.696], [1.273, 0.52, 8.706], [5.052, 3.951, 6.849], [8.095, 9.594, 6.197], [8.754, 8.41, 8.762], [5.04, 3.957, 10.846], [3.943, 8.414, 11.333], [4.125, 2.767, 10.413], [2.573, 0.771, 6.166], [4.541, 2.48, 7.3], [5.128, 10.182, 6.33], [3.532, 9.905, 11.786], [8.668, 2.325, 15.562], [9.044, 8.589, 11.808], [7.943, 7.592, 12.404], [6.462, 4.734, 10.285], [5.347, 8.11, 12.001], [0.568, 4.175, 12.537], [0.933, 3.765, 10.988], [0.927, 5.741, 12.613], [2.347, 10.496, 7.601], [5.413, 0.844, 13.723], [4.578, 6.407, 8.08], [0.103, 2.91, 9.872], [9.524, 2.052, 10.755], [6.428, 6.187, 10.868], [7.488, 2.029, 12.588], [7.896, 7.128, 8.248], [5.435, 1.147, 7.012], [3.135, 2.264, 6.504], [9.962, 4.317, 7.292], [9.209, 9.85, 12.794], [4.354, 2.448, 8.907], [2.32, 7.533, 7.99], [6.473, 6.124, 6.322], [8.878, 5.3, 6.569], [1.109, 0.936, 5.485], [4.112, 8.446, 9.711], [0.96, 6.769, 8.466], [9.624, 3.639, 8.739], [4.681, 8.892, 7.215], [5.628, 5.337, 7.472], [1.385, 2.12, 9.21], [3.78, 10.468, 5.406], [0.035, 7.966, 11.62], [9.941, 1.806, 14.598], [1.574, 10.297, 10.108], [5.572, 5.789, 20.617], [6.826, 2.287, 22.199], [8.017, 2.098, 18.594], [4.92, 2.251, 18.325], [8.295, 5.791, 20.804], [5.572, 2.288, 20.617], [5.534, 0.538, 22.574], [5.726, 5.893, 18.505], [5.533, 7.544, 22.573], [0.976, 8.61, 14.267], [5.997, 3.506, 14.322], [5.218, 6.215, 16.415], [0.28, 4.04, 22.565], [9.411, 7.54, 21.092], [4.363, 7.45, 18.944], [1.69, 8.864, 17.597], [7.446, 5.581, 17.416], [2.818, 0.285, 17.297], [0.174, 10.315, 14.028], [6.829, 9.286, 22.199], [6.896, 9.303, 16.692], [3.047, 2.29, 20.813], [5.575, 9.284, 20.615], [9.409, 4.039, 21.091], [0.28, 0.539, 22.566], [0.771, 3.456, 16.546], [8.296, 9.288, 20.805], [4.267, 9.132, 16.888], [6.5, 0.717, 18.682], [4.159, 7.542, 21.103], [10.08, 6.424, 16.635], [7.976, 7.538, 22.622], [2.721, 4.04, 22.625], [9.468, 7.799, 18.89], [5.533, 4.042, 22.574], [2.833, 2.366, 17.89], [7.974, 4.04, 22.617], [1.572, 9.288, 22.198], [9.529, 3.625, 18.906], [0.279, 7.539, 22.566], [6.84, 7.664, 18.653], [1.042, 0.722, 18.207], [8.259, 7.522, 17.065], [4.543, 4.19, 18.967], [0.859, 2.625, 18.43], [0.323, 5.784, 20.609], [6.583, 3.098, 17.657], [1.573, 5.787, 22.197], [6.828, 5.79, 22.198], [4.63, 1.088, 16.512], [9.155, 1.824, 16.996], [9.805, 9.126, 16.494], [9.41, 0.54, 21.093], [3.044, 9.292, 20.813], [2.72, 0.54, 22.628], [3.045, 5.791, 20.811], [0.319, 2.287, 20.611], [7.976, 0.538, 22.62], [4.161, 0.54, 21.104], [9.203, 0.479, 19.082], [5.632, 10.218, 15.408], [-0.114, 9.479, 18.455], [5.72, 9.31, 18.498], [4.161, 4.042, 21.102], [4.834, 8.543, 14.557], [6.843, 5.245, 15.283], [7.839, 6.914, 15.231], [0.322, 9.285, 20.611], [8.293, 2.289, 20.804], [1.574, 2.289, 22.197], [2.719, 7.54, 22.626], [0.828, 7.724, 16.032], [2.678, 7.344, 18.243], [7.397, 1.393, 15.098], [9.478, 3.858, 12.662], [6.1, 5.984, 13.5], [4.024, 0.312, 18.969], [1.06, 2.521, 15.136], [9.333, 4.756, 17.14], [2.67, 6.889, 16.096], [4.235, 7.569, 15.854]]}, "run_times": ["melt and quench of 2 cells with the learned potential PET-MAD, 64 runs (153 atoms): 1,897 to 5,195 s each on 4 vCPUs (AMD EPYC, Intel Xeon).", "r²SCAN relaxation, 127 runs (153 atoms): 91 to 842 s each on 16 vCPUs (AMD EPYC, Intel Xeon).", "HSE06 single point, 4 runs (153 atoms): 380 to 517 s each on 16 vCPUs (AMD EPYC)."]}